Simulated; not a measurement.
{"subject": "Segregation of Al in place of Cu to the (211) twin boundary of CuAl2 (θ phase)", "series": ["Guests in place of Cu at the (211) twin boundary of CuAl2 (θ phase), in which the guest changes", "Al in place of Cu at the grain boundaries of CuAl2 (θ phase), in which the boundary changes"], "method": "Plane-wave PAW r²SCAN, at a cutoff of 450 eV, with no spin–orbit coupling, zero-point energy or entropy. The periodic cell has 144 sites and one guest for every 0.74 nm² of the boundary, 8.4 Å from its images. Its size is fixed, and its second boundary, whose atoms are held, is 14.1 Å away. The learned potential PET-MAD proposed forms at the boundary from 43 starts. r²SCAN relaxed 6 of those forms, mostly the likeliest to be lowest. The perfect crystal, in a cell of 96 sites, was searched likewise. A guest beside a vacancy wasn't tried, and a large one may lie lower there. Relaxations ran to 0.015 eV/Å, looser than the program's default, on 5 k-points with a Gaussian smearing of 0.25 eV. Each energy is a single point on 27 k-points, at a smearing of 0.15 eV, with a search for lower electronic states, extrapolated to no smearing. In those the program solves a few k-points and interpolates to the rest, which isn't its default, and the search's trials take a coarser mesh. The other cells' meshes are about as dense. The other methods are such single points on r²SCAN's lowest structures, scaled to their own volume of CuAl2: PBEsol (360 eV, lengths × 1.0011) and RPBE (360 eV, lengths × 1.0199). Neighbours are an element's atoms up to 1.25 times as far as its nearest. A Bader charge is left out where the program warned that the basins are ill-defined. A segregation energy is a form's energy less that of the guest's lowest form in the perfect crystal, so a negative one means that the boundary binds it. Whether the guest would dissolve or precipitate isn't tested.", "known_errors": "In our tests on 6 cases in conducting compounds, twice the area moved the lowest segregation energy by 0.03 eV on average (3% of the mean size, and at most 0.05 eV), and the change in the work of separation by 0.02 eV on average (2% of the mean size, and at most 0.03 eV). Harder searches on other potentials found a form over 0.05 eV lower, in the bulk or at the boundary, in 1 of 20 random cases, and on the faces in 1 of 20. The wider cells were of NiAl, RuAl and TiN, the searches were in those, ZrN and TaN, and neither had a silicide or an antisite.", "lab_check": "Too few measurements could be compared to pass or fail our segregation energies in conducting compounds. Against the only one, a loosely measured free energy in NiAl, r²SCAN bound the guest too strongly, by 438% of the measured size.", "clean_boundary": {"method": "r²SCAN", "crystal": "θ phase", "disorientation_deg": 68.16, "energy_J_m2": 0.283, "excess_volume_A": -0.0, "work_of_separation_J_m2": 2.2, "roomiest_hole_radius_A": 2.11, "roomiest_hole_radius_in_the_bulk_A": 1.85, "repeat_in_coincidence_cells": 1, "found_by": "A search of 873 trials on interatomic potentials, ranked by the learned PET-MAD, varied the grains' slide, the boundary's number of atoms and its repeat, at the crystal's composition. r²SCAN relaxed the lowest candidates, and this is the lowest of those that ended soundly, or the simplest that ties with it."}, "in_the_perfect_crystal": [{"form": "in place of Cu", "r²SCAN": {"site_without_the_guest": {"neighbours": "2 Cu at a mean 2.40 Å and 8 Al at a mean 2.56 Å", "Voronoi_volume_A3": 12.1}, "guest_to_neighbours_A": {"Cu": [2.37, 2.37], "Al": [2.66, 2.66, 2.66, 2.66, 2.66, 2.67, 2.67, 2.67]}, "guest_Voronoi_volume_A3": 13.3, "largest_move_of_the_host_A": 0.11, "guest_Bader_charge_e": 0.18}}], "at_the_boundary": [{"form": "in place of Cu, 0.7 Å from the plane", "such_places_per_nm2": 2.71, "r²SCAN": {"site_without_the_guest": {"neighbours": "3 Cu at a mean 2.42 Å and 8 Al at a mean 2.67 Å", "Voronoi_volume_A3": 12.7}, "guest_to_neighbours_A": {"Cu": [2.37, 2.39, 2.42], "Al": [2.66, 2.71, 2.72, 2.74, 2.74, 2.77, 2.9, 3.01, 3.12]}, "guest_Voronoi_volume_A3": 13.6, "largest_move_of_the_host_A": 0.18, "guest_Bader_charge_e": 0.87, "segregation_energy_eV": -0.39}}, {"form": "in place of Cu, 1.8 Å from the plane (the roomiest site)", "such_places_per_nm2": 2.71, "r²SCAN": {"site_without_the_guest": {"neighbours": "2 Cu at a mean 2.42 Å and 8 Al at a mean 2.58 Å", "Voronoi_volume_A3": 12.7}, "guest_to_neighbours_A": {"Cu": [2.34, 2.44], "Al": [2.6, 2.64, 2.67, 2.69, 2.69, 2.7, 2.74, 2.78]}, "guest_Voronoi_volume_A3": 13.8, "largest_move_of_the_host_A": 0.16, "segregation_energy_eV": -0.02}}, {"form": "in place of Cu, 0.5 Å from the plane", "such_places_per_nm2": 2.71, "r²SCAN": {"site_without_the_guest": {"neighbours": "2 Cu at a mean 2.49 Å and 8 Al at a mean 2.55 Å", "Voronoi_volume_A3": 12.4}, "guest_to_neighbours_A": {"Cu": [2.41, 2.48], "Al": [2.62, 2.62, 2.63, 2.63, 2.66, 2.69, 2.7, 2.95]}, "guest_Voronoi_volume_A3": 14.0, "largest_move_of_the_host_A": 0.32, "segregation_energy_eV": 0.04}}, {"form": "in place of Cu, 1.7 Å from the plane (the tightest site)", "such_places_per_nm2": 2.71, "r²SCAN": {"site_without_the_guest": {"neighbours": "3 Cu at a mean 2.48 Å and 7 Al at a mean 2.52 Å", "Voronoi_volume_A3": 11.9}, "guest_to_neighbours_A": {"Cu": [2.4, 2.43, 2.48], "Al": [2.6, 2.64, 2.65, 2.66, 2.66, 2.68, 2.73]}, "guest_Voronoi_volume_A3": 13.3, "largest_move_of_the_host_A": 0.24, "guest_Bader_charge_e": 0.34, "segregation_energy_eV": 0.08}}, {"form": "in place of Cu, 2.8 Å from the plane", "such_places_per_nm2": 2.71, "r²SCAN": {"site_without_the_guest": {"neighbours": "2 Cu at a mean 2.40 Å and 8 Al at a mean 2.55 Å", "Voronoi_volume_A3": 12.0}, "guest_to_neighbours_A": {"Cu": [2.33, 2.38], "Al": [2.58, 2.62, 2.65, 2.66, 2.67, 2.67, 2.68, 2.73]}, "guest_Voronoi_volume_A3": 13.2, "largest_move_of_the_host_A": 0.15, "segregation_energy_eV": 0.19}}, {"form": "in place of Cu, 3.1 Å from the plane", "such_places_per_nm2": 2.71, "r²SCAN": {"site_without_the_guest": {"neighbours": "2 Cu at a mean 2.44 Å and 8 Al at a mean 2.53 Å", "Voronoi_volume_A3": 11.9}, "guest_to_neighbours_A": {"Cu": [2.37, 2.42], "Al": [2.58, 2.6, 2.63, 2.64, 2.64, 2.65, 2.65, 2.72]}, "guest_Voronoi_volume_A3": 13.1, "largest_move_of_the_host_A": 0.15, "segregation_energy_eV": 0.3}}], "lowest_form": {"segregation_energy_eV": {"r²SCAN": -0.39, "PBEsol": -0.38, "RPBE": -0.31}, "agreement": "The methods agree on the sign. In r²SCAN, PBEsol and RPBE the boundary binds the guest. They span 0.08 eV, or 21% of the largest."}, "cohesion": {"method": "The cell is parted at the weakest cut that was found for the clean boundary (others may be as weak) by 13 Å of vacuum, with a dipole correction, and relaxed. The change in the work of separation is the guest's energy on the faces less that in its lowest form at the boundary (Rice and Wang's measure), so a positive one strengthens it and a negative one embrittles it. This is ideal brittle parting, with no plasticity, and it matters only as far as the guest gathers there. r²SCAN relaxed 3 of the potential's forms on the faces.", "lab_check": "Too few measurements could be compared to pass or fail our changes to cohesion in conducting compounds. r²SCAN had the right sign for 0 of 2 guests that mechanical tests find to strengthen NiAl's boundaries, or for 2 of 2 with the guest left where the cut finds it. No other compound was checked.", "with_the_guest_in_its_lowest_form_on_or_just_under_either_face": {"form": "in place of Cu, 0.5 Å beyond the outermost plane of a face that ends in Al and Cu", "r²SCAN": {"site_without_the_guest": {"neighbours": "5 Al at a mean 2.48 Å and 1 Cu at a mean 2.40 Å"}, "guest_off_that_site_A": 0.53, "guest_to_neighbours_A": {"Cu": [2.51], "Al": [2.66, 2.66, 2.67, 2.75, 2.88]}, "largest_move_of_the_host_A": 0.16, "guest_Bader_charge_e": 0.1, "change_in_work_function_eV": 0.03, "segregation_energy_eV": -0.63}, "change_in_work_of_separation_eV_per_guest": {"r²SCAN": -0.24, "PBEsol": -0.24, "RPBE": -0.1}, "at_this_coverage": {"r²SCAN": {"J_m2": -0.05, "percent_of_the_clean_work": -2.4}}, "agreement": "The methods agree on the sign. In r²SCAN, PBEsol and RPBE it lowers the work of separation of the boundary. They span 0.14 eV, or 58% of the largest."}, "with_the_guest_left_where_that_cut_finds_it": "the same form"}, "structure": {"about": "The lowest form at the boundary, relaxed in r²SCAN, in Å, from the guest outwards. The boundary is normal to z.", "cell": [[6.84, -4.802, 0.0], [1.689, 9.603, 0.0], [0.0, 0.0, 28.107]], "atoms": "Al 0.00 0.00 0.00; Cu 1.53 -1.33 1.23; Cu -0.05 -0.10 -2.38; Cu -1.58 1.49 -1.06; Al -2.38 0.31 1.13; Al -0.93 -2.36 0.95; Al 2.42 1.03 0.67; Al 0.04 0.17 2.73; Al -0.01 2.59 0.89; Al 2.31 -0.59 -1.42; Al 0.79 2.20 -1.72; Al -2.32 -0.88 -1.69; Al -0.02 -2.65 -1.65; Cu 1.45 -1.67 -3.42; Al 1.52 -3.78 0.72; Al -2.95 2.96 0.42; Al -1.56 1.42 -3.65; Cu -2.41 -3.30 -1.07; Al -3.80 -1.85 0.40; Al 0.69 -2.51 3.42; Cu -2.31 0.46 3.65; Al 3.01 -0.39 3.11; Cu 2.41 3.45 1.23; Al 1.56 2.29 3.42; Al -2.37 -2.01 3.11; Al -1.50 2.78 3.07; Al 1.47 0.83 -4.14; Al -1.48 3.94 -1.64; Al 3.80 1.61 -1.99; Al -0.90 -1.28 -4.41; Cu -0.80 -4.72 0.09; Al 2.92 -3.27 -1.98; Cu 3.00 -2.87 2.47; Cu 3.87 1.91 2.46; Cu -0.81 -1.01 4.83; Cu 2.30 3.15 -3.43; Cu 0.77 4.70 -2.36; Al -0.79 -4.67 2.67; Al -1.45 5.12 1.09; Al -2.39 -3.37 -3.65; Al 1.54 -0.15 5.34; Al -3.86 -0.78 -3.94; Al -0.06 3.53 -4.40; Al -0.81 1.46 5.46; Al 1.33 -5.40 -1.33; Al 0.61 -3.97 -4.12; Cu 0.05 3.79 4.80; Cu 3.80 1.69 -4.56; Cu -2.40 0.24 -5.78; Cu 2.95 -3.11 -4.57; Al 1.46 -1.58 -5.98; Al -3.01 4.01 -3.93; Al -0.06 1.09 -6.32; Al 2.17 -5.20 3.12; Al 3.03 -2.81 5.02; Cu 0.70 -2.48 5.97; Cu -1.46 5.25 3.64; Cu 1.55 2.32 5.97; Al -3.15 -0.70 5.77; Al -1.65 -3.35 5.46; Al 3.89 1.98 5.02; Cu -0.89 -1.23 -6.94; Al 2.30 3.22 -5.98; Al 0.70 -4.96 5.34; Al -2.39 2.71 -6.38; Al 2.94 0.55 -6.71; Al -0.90 -3.71 -6.32; Al -2.30 4.10 5.76; Al -3.24 -2.09 -6.38; Al -0.79 -0.93 7.37; Cu -0.05 3.57 -6.93; Cu 3.05 0.85 7.13; Cu -1.55 5.05 -5.76; Al 2.22 -1.48 7.75; Al -2.29 1.71 7.70; Al 2.10 -4.25 -6.71; Al 0.70 1.20 8.10; Al 0.06 3.87 7.36; Cu 2.20 -3.95 7.14; Cu 1.45 2.10 -8.11; Cu 0.61 -2.71 -8.11; Al -2.38 0.31 -8.32; Al 0.61 -0.23 -8.74; Al -0.15 -3.60 8.10; Al -3.14 -3.10 7.70; Cu -3.13 -0.62 8.31; Al 2.96 -1.85 -8.61; Al -0.89 2.43 -9.05; Al -1.74 -2.38 -9.05; Cu -2.29 4.17 8.30; Cu 2.94 0.61 -9.26; Cu -1.64 -2.07 9.51; Al -1.54 5.11 -8.31; Cu -0.80 2.74 9.51; Al 0.70 -1.19 9.95; Al 1.37 -6.28 7.75; Al -0.24 -5.03 -8.73; Al 3.06 0.90 9.66; Al -1.67 0.41 10.16; Cu 2.10 -4.19 -9.27; Al 2.21 -3.90 9.67; Al 1.54 3.61 9.95; Cu 0.71 1.29 10.65; Cu -3.23 -0.85 -10.43; Al 1.44 2.11 -10.66; Al -0.88 0.01 -10.96; Al 0.60 -2.69 -10.66; Al 2.11 -6.65 -8.61; Cu -0.13 -3.51 10.65; Al -3.12 3.00 10.43; Al -3.97 -1.80 10.43; Cu -2.39 3.96 -10.42; Al -0.83 5.21 10.15; Al -3.19 1.63 -10.99; Al 2.10 -0.55 -11.40; Cu -0.87 2.49 -11.61; Cu 2.23 -0.26 11.71; Cu -1.71 -2.31 -11.61; Al -0.04 4.81 -10.96; Al -1.61 -1.93 12.09; Al -0.76 2.87 12.09; Al 1.26 -5.35 -11.40; Al 1.36 -2.52 12.37; Al -0.02 0.22 12.72; Al 2.20 2.29 12.37; Cu 1.39 -5.06 11.71; Al -3.21 0.48 12.43; Cu 0.59 0.95 -12.84; Al -2.34 6.43 -10.99; Al -3.24 -0.72 -12.96; Cu -0.25 -3.86 -12.84; Al -0.21 -1.42 -13.34; Al -0.86 -4.58 12.72; Al 3.03 1.83 -13.17; Cu -3.11 2.91 12.99; Al 2.18 -2.97 -13.17; Al -2.37 5.28 12.43; Cu -3.95 -1.89 12.99; Al 0.63 3.38 -13.34; Al -2.39 4.08 -12.96; Al -1.74 1.45 -13.64; Cu 2.11 -0.52 -13.95; Al -2.58 -3.35 -13.64; Cu 1.27 -5.32 -13.95"}, "run_times": ["relaxations with the learned potential PET-MAD, which propose the guest's sites, 3 runs (96 to 144 atoms): 31 to 147 s each on 16 vCPUs (AMD EPYC).", "r²SCAN relaxation, 16 runs (96 to 144 atoms): 84 to 380 s each on 8 vCPUs (AMD EPYC).", "r²SCAN single point, with a search for lower electronic states, in the DFT code, 2 runs (96 atoms): 283 to 375 s each on 8 vCPUs (AMD EPYC).", "PBEsol stresses of the perfect crystal, for its lattice, in the DFT code (6 atoms): 51 s on 16 vCPUs (AMD EPYC).", "PBEsol single point, with a search for lower electronic states, in the DFT code, 2 runs (96 atoms): 139 to 158 s each on 8 vCPUs (AMD EPYC).", "RPBE stresses of the perfect crystal, for its lattice, in the DFT code (6 atoms): 49 s on 16 vCPUs (AMD EPYC).", "RPBE single point, with a search for lower electronic states, in the DFT code, 2 runs (96 atoms): 138 to 153 s each on 8 vCPUs (AMD EPYC).", "r²SCAN single point, with a search for lower electronic states, in the DFT code, 2 runs (144 atoms): 36 to 45 s each on one H100.", "r²SCAN single point, with a search for lower electronic states, in the DFT code, 7 runs (144 atoms): 28 to 44 s each on one H200.", "PBEsol single point, with a search for lower electronic states, in the DFT code, 3 runs (144 atoms): 18 to 25 s each on one H100.", "PBEsol single point, with a search for lower electronic states, in the DFT code (144 atoms): 15 s on one H200.", "RPBE single point, with a search for lower electronic states, in the DFT code, 3 runs (144 atoms): 18 to 27 s each on one H100.", "RPBE single point, with a search for lower electronic states, in the DFT code (144 atoms): 18 s on one H200."]}